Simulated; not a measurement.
{"formula": "LuRu3B2", "space_group": "P6/mmm", "property": "plasma frequency and Fermi velocity", "method": {"name": "r²SCAN", "program": "The DFT code and BoltzTraP2 26.3.1", "known_error": "In our tests on 28 metals, its plasma frequencies missed the measured ones by 13% in the median and were mostly too high, most of all in the magnets Fe and FeSn, at 1.7 and 2.6 times the measured."}, "notes": ["BoltzTraP2 interpolated the bands from 1342 irreducible k-points. The sums over the Fermi surface are at 300 K, without spin–orbit coupling. The plasma frequency is Drude's, unscreened. All electrons are taken to have one mean free path λ, which isn't calculated. Correlations that make electrons heavier are left out."], "values": {"plasma_frequency_eV": 4.5, "rms_fermi_velocity_1e5_m_per_s": 4.15, "resistivity_times_mean_free_path_1e-16_ohm_m2": 11.3, "lowest_plasma_frequency_eV": 3.83, "highest_plasma_frequency_eV": 5.6, "resistivity_times_mean_free_path_along_best_axis_1e-16_ohm_m2": 8.49, "resistivity_times_mean_free_path_along_worst_axis_1e-16_ohm_m2": 13.5}, "structure": {"cell": {"a": 5.442, "c": 3.005}, "sites": [["Lu", "1a", 0, 0, 0], ["Ru", "3g", 0.5, 0, 0.5], ["B", "2c", "1/3", "2/3", 0]], "relaxed_in": "r²SCAN", "starting_structure": "a measured one from the Crystallography Open Database"}, "ground_state": {"method": "r²SCAN", "program": "dft", "energy_above_hull_meV_per_atom": 35, "magnetic_order": "none"}, "notes_on_the_results": {"notes": ["The plasma frequency is 3.83 eV in the ab plane and 5.60 along c, with a root mean square of 4.50.", "The resistivity times λ is 13.5 × 10⁻¹⁶ Ω m² in the ab plane and 8.49 along c, with a harmonic mean of 11.3."]}, "run_times": {"this_property": ["r²SCAN single point with band energies, 5 runs (6 atoms, 637 k-points): from 11 s (bands at 96 k-points) to 17 s (bands at 320 k-points) on 4 vCPUs, summing to 65 s.", "r²SCAN single point with band energies, 2 runs (6 atoms, 637 k-points): 8 s (bands at 528 k-points) and 12 s (bands at 1,342 k-points) on 16 vCPUs (AMD EPYC).", "BoltzTraP2, band interpolation and Boltzmann transport, 4 runs (6 atoms, 5 bands): from 6 s (96 irreducible k-points) to 19 s (1,342 irreducible k-points) on 4 vCPUs (Intel Xeon), summing to 43 s.", "Together these used 13 vCPU-minutes."]}}